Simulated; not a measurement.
{"formula": "V4InAl", "space_group": "P4/mmm", "property": "altermagnetism and spin splitting", "method": {"name": "r²SCAN", "program": "dft", "known_error": "Its classing of a given order agreed with a second analysis for all 137 antiferromagnets in our tests, so it is as sure as the calculated order and structure."}, "notes": ["In the calculated order, spins are opposed in all of the V1–V2 pairs at 2.55 Å and in all of the V1–V1 pairs at 3.06 Å. An element's sites are numbered as they come in the structure. The real crystal's pattern can be another.", "The remaining notes are on the crystal's structure and ground state.", "r²SCAN can give a metal moments that are too large, or that the real one lacks, and can choose the wrong order."], "structure": {"cell": {"a": 3.183, "c": 9.036}, "sites": [["V", "2g", 0, 0, 0.3304], ["V", "2h", 0.5, 0.5, 0.1986], ["In", "1a", 0, 0, 0], ["Al", "1d", 0.5, 0.5, 0.5]], "relaxed_in": "r²SCAN", "starting_structure": "a calculated one from the Open Quantum Materials Database"}, "values": {"is_altermagnet": false, "largest_spin_moment_within_a_sphere_μB": 1.27}, "ground_state": {"method": "r²SCAN", "program": "dft", "energy_above_hull_meV_per_atom": 86, "magnetic_order": "antiferromagnetic"}, "notes_on_the_results": {"notes": ["It isn't an altermagnet, since an inversion takes one spin's atoms to the other's, which makes the two spins' bands the same at every k-point. None of the orders that were searched is one."]}}